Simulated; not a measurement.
{"formula": "Mg2PtSi", "space_group": "P6_3/mmc", "property": "Seebeck coefficient against doping and temperature", "of": {"carriers": "electrons"}, "method": {"name": "Boltzmann equation at a constant relaxation time, on r²SCAN's bands with spin–orbit coupling", "program": "The DFT code and BoltzTraP2 26.3.1", "known_error": "In our tests on six undoped semimetals at 300 K, it had the wrong sign in four, and missed the measured coefficients by 9 to 177 μV/K. In later tests with the DFT code on ScAs and WSi₂, whose bands overlap by over 1 eV, it had the right signs, and missed their small coefficients by up to 7 μV/K. Our only test on a doped crystal whose bands overlap by over 0.1 eV in r²SCAN was Cu₃SbSe₄, which is really a semiconductor, and there it missed measured coefficients by up to 340 μV/K. Our checks add no k-points between the lines that a note describes, so a value can occasionally be off by several times what they show, above all where many bands cross near an edge, as in a supercell."}, "notes": ["Each mass is that of one parabolic band with as many electrons and the same conductivity or Seebeck coefficient. Those are of the electrons alone, and count the undoped crystal's own among them.", "The values without an axis are for grains of all orientations side by side.", "While one sign of carrier conducts, the coefficient depends on how the relaxation time changes with energy, and not on its length. The second set of values has scattering in proportion to the density of states, which in doped crystals missed measurements by more, nearly always falling short, and sometimes had the wrong sign. Among undoped semimetals it had the measured sign in CoSi, NbP, NbAs, TaAs and ScAs, but on r²SCAN's bands not in Fe₂VAl.", "Doping only moves the Fermi level in the static crystal's bands, which is crude at 10²¹ per cm³. Phonon drag and polarons are left out, and whether the crystal can be so doped or so heated isn't calculated."], "caution": "Some of these results are doubtful; see the notes after them.", "structure": {"cell": {"a": 4.274, "c": 8.521}, "sites": [["Mg", "4f", "1/3", "2/3", 0.5848], ["Pt", "2c", "1/3", "2/3", 0.25], ["Si", "2b", 0, 0, 0.25]], "relaxed_in": "r²SCAN", "starting_structure": "a measured one from the Crystallography Open Database"}, "values": {"net_doping_per_cm3": [1e+18, 1e+19, 1e+20, 1e+21], "seebeck_coefficient_microvolt_per_K": {"300 K": [1, 1, 1, 1], "600 K": [2, 2, 2, 0], "900 K": [2, 2, 2, 0]}, "seebeck_coefficient_with_scattering_by_density_of_states_microvolt_per_K": {"300 K": [12, 12, 12, 18], "600 K": [24, 24, 24, 30], "900 K": [32, 32, 32, 36]}, "seebeck_coefficient_by_axis_microvolt_per_K": {"a": {"300 K": [3, 3, 3, 3], "600 K": [6, 6, 6, 6], "900 K": [8, 8, 8, 8]}, "c": {"300 K": [-22, -22, -22, -26], "600 K": [-50, -50, -50, -57], "900 K": [-77, -77, -77, -80]}}, "conductivity_over_relaxation_time_1e18_per_ohm_m_s": {"300 K": [380, 380, 380, 380], "600 K": [380, 380, 380, 380], "900 K": [390, 390, 380, 380]}, "conductivity_over_relaxation_time_by_axis_1e18_per_ohm_m_s": {"a": {"300 K": [530, 530, 530, 510], "600 K": [530, 530, 530, 520], "900 K": [530, 530, 530, 520]}, "c": {"300 K": [79, 80, 82, 100], "600 K": [82, 82, 84, 110], "900 K": [87, 87, 89, 110]}}, "undoped_seebeck_coefficient_microvolt_per_K": {"300 K": 1, "600 K": 2, "900 K": 2}, "undoped_seebeck_coefficient_with_scattering_by_density_of_states_microvolt_per_K": {"300 K": 12, "600 K": 24, "900 K": 32}, "undoped_seebeck_coefficient_by_axis_microvolt_per_K": {"a": {"300 K": 3, "600 K": 6, "900 K": 8}, "c": {"300 K": -22, "600 K": -50, "900 K": -77}}, "undoped_conductivity_over_relaxation_time_1e18_per_ohm_m_s": {"300 K": 380, "600 K": 380, "900 K": 390}, "undoped_conductivity_over_relaxation_time_by_axis_1e18_per_ohm_m_s": {"a": {"300 K": 530, "600 K": 530, "900 K": 530}, "c": {"300 K": 79, "600 K": 82, "900 K": 87}}, "undoped_carriers_of_each_sign_per_cm3": {"300 K": 3.1e+21, "600 K": 3.1e+21, "900 K": 3.2e+21}, "fermi_level_above_the_conduction_band_bottom_eV": {"300 K": [1.09, 1.09, 1.09, 1.17], "600 K": [1.08, 1.08, 1.09, 1.16], "900 K": [1.07, 1.07, 1.08, 1.15]}, "conductivity_mass_in_electron_masses": {"300 K": [0.62, 0.62, 0.62, 0.68], "600 K": [0.62, 0.62, 0.63, 0.68], "900 K": [0.63, 0.63, 0.63, 0.68]}, "seebeck_mass_in_electron_masses": {"300 K": [0.65, 0.65, 0.66, 0.85], "600 K": [0.73, 0.73, 0.75, 0.97], "900 K": [0.8, 0.8, 0.82, 0.99]}, "highest_power_factor_over_relaxation_time_1e10_W_per_m_K2_s": {"900 K": null}, "doping_at_that_power_factor_per_cm3": {"900 K": null}, "seebeck_coefficient_at_that_power_factor_microvolt_per_K": {"900 K": null}, "overlap_of_these_bands_eV": 2.22}, "ground_state": {"method": "r²SCAN", "program": "dft", "energy_above_hull_meV_per_atom": 0, "magnetic_order": "none"}, "notes_on_the_results": {"notes": ["The undoped crystal's own electrons and holes change the coefficient by 10 μV/K or more up to 10²¹ per cm³ at 300 K, up to 10²¹ at 600 K and up to 10²¹ at 900 K, and the second set's often at heavier doping and lower temperature too. Those values, of which some even have their sign reversed, hang on the overlap, and on giving electrons and holes the same relaxation time.", "The bands have an overlap of 2.22 eV, against an overlap of 2.24 eV without spin–orbit coupling. A narrow gap or an overlap can change much with the method, and these results with it.", "Within 0.3 eV of their bottom, the conduction bands have minima at K (2 valleys). Valleys with a barrier of under 15 meV between them count as one. Where two bands cross, the interpolation can make the crossing look like a valley.", "The sums count the calculated bands' states within 1.2 eV of the band edges, with BoltzTraP2's limit on the Fermi function's argument (fd._FD_XMAX) set to 60. For the second set, our script finds the mean squared velocity at each energy in bins of 0.005 meV, on up to eight randomly shifted k-meshes.", "BoltzTraP2 interpolated the bands from 3,680 k-points that symmetry leaves distinct, and misses further points in and around the overlap by about 2 meV. The crystal's lattice planes lie up to 8.5 Å apart, so each k-point near a band edge was put on a line of 20 across the zone, at right angles to those planes. As a check, the sums were repeated with lines of half as many, and with a Fourier series that is smoother from one line to the next, and on a coarser mesh of the interpolated bands, each time with other random shifts. That changes the given tables of Seebeck coefficients and conductivities by 2% or less, with a coefficient's size taken as at least 86 μV/K and at most 500. Any that it changes by over 5%, or doesn't give, is null, as is an axis's coefficient wherever its conductivity is. So is any mass or power factor that rests on one, or itself changes by over 10%, or whose best doping isn't settled.", "If the real crystal has a gap, even HSE06 may leave it too narrow or closed, since the structure was relaxed without one, which can move the bonds that set it.", "The undoped values hang on the overlap, and the coefficient above all on the assumption that electrons and holes have the same relaxation time.", "The highest power factor is sought among the dopings of 10¹⁷ to 10²¹ per cm³ that give the coefficient the carriers' own sign, and leave the Fermi level within 0.5 eV of the overlap. At 300 and 600 K there is no such doping."]}, "run_times": {"this_property": ["r²SCAN+SOC single point with band energies, 4 runs (8 atoms, 500 k-points): from 11 s (bands at 36 k-points) to 30 s (bands at 244 k-points) on 16 vCPUs (AMD EPYC), summing to 87 s.", "r²SCAN+SOC single point with band energies, 12 runs (8 atoms, 500 k-points): from 68 s (bands at 247 k-points) to 3.7 min (bands at 248 k-points) on 4 vCPUs (Intel Xeon), summing to 30 min.", "BoltzTraP2, band interpolation and Boltzmann transport, 3 runs (8 atoms, 9 bands): from 4.1 min (3,100 irreducible k-points) to 6.9 min (3,680 irreducible k-points) on 16 vCPUs (AMD EPYC), summing to 16 min.", "BoltzTraP2, band interpolation and Boltzmann transport (8 atoms, 9 bands, 3,680 irreducible k-points): 3.3 min on 4 vCPUs (AMD EPYC).", "BoltzTraP2, band interpolation and search for valleys (8 atoms, 9 bands, 716 irreducible k-points): 38 s on 4 vCPUs (Intel Xeon).", "Together these used 6.9 vCPU-hours."]}}